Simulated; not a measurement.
{"formula": "CsAgBr2", "space_group": "P4/nmm", "property": "lattice thermal conductivity", "of": {"temperature_K": 600}, "method": {"name": "the phonons' Boltzmann equation by relaxation times, with three-phonon and isotope scattering, and wave-like tunnelling between branches, on forces from r²SCAN+rVV10", "program": "The DFT code and phono3py 4.13, with our own scripts for the force constants", "known_error": "In our tests near 300 K, some in PBEsol, crystals that were too anharmonic for this method or had imaginary modes came out at 0.3 to 4 times the measured value."}, "notes": ["The crystal is taken as perfectly ordered, and any mixing of its elements on one kind of site, as in a solid solution, would usually lower the conductivity, and greatly if their masses differ widely.", "An element's sites are numbered in the order in which the structure lists them.", "Wavevectors q are in the reciprocal axes of the conventional cell.", "The remaining notes are on the crystal's structure and ground state.", "r²SCAN+rVV10 puts Cu's and Ag's filled d levels too high, so such a compound's gap is typically 1 to 2 eV too narrow, and can close."], "caution": "Some of these results are doubtful; see the notes after them.", "structure": {"origin_choice": 2, "cell": {"a": 5.232, "c": 10.114}, "sites": [["Cs", "2c", 0.25, 0.25, 0.2875], ["Ag", "2c", 0.25, 0.25, 0.8975], ["Br", "2a", 0.75, 0.25, 0], ["Br", "2c", 0.25, 0.25, 0.6391]], "relaxed_in": "r²SCAN+rVV10", "starting_structure": "a calculated one from the Materials Project"}, "values": {"conductivity_W_per_m_K": null}, "ground_state": {"method": "r²SCAN+rVV10", "program": "dft", "energy_above_hull_meV_per_atom": 0, "magnetic_order": "none"}, "notes_on_the_results": {"notes": ["The conductivity isn't settled, since the fitted force constants give imaginary phonons, among them a long sound wave of 3i cm⁻¹ at q = (1/11, 1/11, 0) (in the Brillouin zone of P4/nmm), moving the atoms mostly perpendicular to c, with 41% of its kinetic energy on Br (23% on Br1 and 18% on Br2), 30% on Ag and 29% on Cs, which may be the fit's error or a real instability.", "With the imaginary modes simply left out, phono3py gives 0.33 W/(m K) at 600 K, as a mean over directions, with principal values from 0.24 to 0.37. That is by relaxation times and tunnelling, and without four-phonon scattering. It may be far off, and counts as no value. In our test in DFT, five real crystals with modes of up to 110i cm⁻¹ came out at 0.3 to 1.9 times their measured conductivities.", "A separate calculation of its harmonic spectrum, by frozen waves, found no imaginary mode at its own wavevectors."]}, "run_times": {"this_property": ["Drawing of randomly displaced supercells: 1 s on 4 vCPUs (AMD EPYC).", "r²SCAN+rVV10 single point, 56 runs: from 10 s (24 atoms, 4 k-points) to 22 s (32 atoms, 4 k-points) on 4 vCPUs (AMD EPYC), summing to 15 min.", "r²SCAN+rVV10 single point, 38 runs: from 7 s (24 atoms, 12 k-points) to 12 s (40 atoms, 4 k-points) on 16 vCPUs (AMD EPYC), summing to 5.9 min.", "r²SCAN DFPT permittivity and Born charges with their ground state (8 atoms, 75 k-points, further k-points of its own for the field's response): 11 s on 16 vCPUs (AMD EPYC).", "phono3py, harmonic phonons, after a fit of force constants to given forces (8 atoms, 1,183 q-points): 13 s on 16 vCPUs (AMD EPYC).", "phono3py, phonon Boltzmann transport by relaxation times with three-phonon scattering, after a fit of force constants to given forces (8 atoms, 1,183 q-points): 94 s on 16 vCPUs (AMD EPYC).", "Together these used 3.1 vCPU-hours."]}}